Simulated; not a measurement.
{"formula": "Sr2MgMoO6", "space_group": "P2_1/c", "property": "band gap", "method": {"name": "HSE06, without phonons or spin–orbit coupling, but for the values that name the coupling", "program": "dft", "known_error": "In our tests on 25 oxides of early transition metals to which it gave 2 to 4 eV, HSE06 missed the measured gap, mostly an edge of absorption, by 0.4 eV on average, and was usually too wide."}, "notes": ["Coordinates of k are in the reciprocal axes of the conventional cell."], "structure": {"cell": {"a": 5.603, "b": 5.577, "c": 9.662, "beta": 125.38}, "sites": [["Sr", "4e", 0.2519, 0.0085, 0.7498], ["Mg", "2a", 0, 0, 0], ["Mo", "2d", 0.5, 0, 0.5], ["O", "4e", 0.2129, 0.003, 0.2593], ["O", "4e", 0.2712, 0.7288, 0.0239], ["O", "4e", 0.2966, 0.2457, 0.0241]], "relaxed_in": "r²SCAN", "starting_structure": "a calculated one from the Alexandria database"}, "values": {"band_gap_eV": 3.56, "gap_type": "direct", "valence_top_at": "Γ", "conduction_bottom_at": "Γ", "least_direct_gap_eV": 3.56, "band_gap_with_spin_orbit_eV": 3.56}, "measured": ["The measured optical gap is 2.7 eV, at room temperature, from the onset of optical absorption, for the crystal whose published structure has space group P-1 (quoted by Berger and Neaton, Physical Review B, 2012).", "A measured optical gap includes the effect of vibrations, which usually narrow it, by as much as 1 eV in the widest gaps. The exciton's binding lowers it too, and only some calculations include that. It can lie above a calculated one where the gap is indirect or forbidden, or where it is read from a Tauc plot, which depends on the kind of transition that is assumed.", "Measured on Sr2MgMoO6 (I4/m): band gap 2.7 eV (powder, diffuse reflectance)."], "ground_state": {"method": "r²SCAN", "program": "dft", "energy_above_hull_meV_per_atom": 0, "band_gap_eV": 2.58, "magnetic_order": "none"}, "notes_on_the_results": {"notes": ["The valence bands are as high at a point near k = (0, 0, 0.33), to within 0.01 eV.", "Spin–orbit coupling doesn't change the gap in r²SCAN on this structure, and so is taken not to change HSE06's."]}, "run_times": {"this_property": ["HSE06 single point with band energies (20 atoms, 32 k-points, bands at 4 k-points): 27 s on 16 vCPUs (AMD EPYC).", "r²SCAN+SOC single point with band energies (20 atoms, 36 k-points, with a search for the band edges over many further k-points): 13 s on 16 vCPUs (AMD EPYC).", "Together these used 11 vCPU-minutes.", "Of these, the runs added for a study of the band edges with spin–orbit coupling (methods run: r²SCAN+SOC) used 3.5 vCPU-minutes.", "A calculation may also rest on runs that weren't added for it."]}}